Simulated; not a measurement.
{"formula": "LuB2", "space_group": "P6/mmm", "property": "Bader charges", "method": {"name": "r²SCAN, with Bader's analysis of the density", "program": "our DFT code", "known_error": "In our tests on over 100 crystals, our DFT code's and VASP's mean charges of an element differed by 0.01 e in the median, and by about 0.3 e at most, in perchlorates, where our DFT code's match a calculation with all the electrons."}, "notes": ["A Bader charge is not an oxidation state: in a salt it's usually smaller, and in an alloy it also counts how the atoms share the space.", "Our own script averages the atoms' charges, and gives any maximum of the density on a bond between two like atoms of a non-metal or metalloid to those atoms.", "Electrons between the atoms, as in an electride, count as an atom's unless the density has a maximum there."], "structure": {"cell": {"a": 3.23, "c": 3.691}, "sites": [["Lu", "1a", 0, 0, 0], ["B", "2d", "1/3", "2/3", 0.5]], "relaxed_in": "r²SCAN", "starting_structure": "a measured one from the Crystallography Open Database"}, "values": {"mean_charges_e": {"Lu": 1.61, "B": -0.8}, "mean_basin_volumes_Å3": {"Lu": 12.4, "B": 10.5}}, "ground_state": {"method": "r²SCAN", "program": "our DFT code", "energy_above_hull_meV_per_atom": 0, "magnetic_order": "none"}, "run_times": {"this_property": ["Our DFT code, r²SCAN single point with Bader charges (3 atoms, 7,938 k-points): 10 s on 4 vCPUs (AMD EPYC)."]}}